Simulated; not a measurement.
{"material": "amorphous Si₀.₈Ga₀.₂O₁.₉ on GaP", "family": "amorphous insulators on silicon, germanium and other cubic channels", "design": {"channel": "GaP", "host": "Si", "guest": "Ga", "share": 0.2, "nitrogen": 0}, "what": "one cell of amorphous Si₀.₈Ga₀.₂O₁.₉", "formula": "Ga8O76Si32", "method": "Quenched from the melt with the learned potential PET-MAD, which also gave the vibrations, and relaxed with its cell in r²SCAN (our DFT code). The gap with vibrations is from one snapshot, so its difference from the gap at rest is noisy. A gap is at Γ. It passes over one filled level for every 20 anions, and up to as many empty ones that are spread over fewer than ten atoms. The optical permittivity is from r²SCAN in VASP.", "check_against_measurements": {"summary": "This method failed its check, against internal photoemission from one group on 12 channels and photoemission from seven groups on silicon. Between channels, a change in the insulator's conduction edge over the channel's valence edge was 0.68 eV off (root mean square), where 0.5 was allowed and predicting no change gives 0.70. A change of insulator was 0.69 eV off for electrons, against 0.64, and 0.87 for holes, against 0.92. Without silica, both were about twice as far off as predicting no change. Against internal photoemission, the conduction edges of insulators other than silica lay 0.5 eV too low on silicon, on average, and 0.5 eV too high on germanium. Barriers for holes were 0.7 eV too high on average, and Al₂O₃'s and HfO₂'s on silicon 0.9 to 2.3 eV too high. Nine of the alloy channels weren't compared, SiGe among them. The channel's gap, which the barrier for electrons subtracts, is unchecked, as are the density, the permittivity and the bonds.", "properties": {}}, "caveats": ["By our own rule, a cell is partly crystallised if its cations' strongest Bragg peak is over half a perfect crystal's. Glassy ones have 0.15 to 0.4 of it, and some lie between.", "The hybrid's gaps of these glasses can miss those of real films by about 2 eV either way. Silica's is 9.9 eV against a measured 8.9 (Afanas'ev and Stesmans, 2000)."], "quench_ps": 13.8, "partly_crystallised": false, "density_g_cm3": 2.584, "optical_permittivity_zz": 2.218, "gap_ev": {"r2scan": 4.458, "hse06": 5.68, "dielectric_dependent_pbe0": 8.612, "dielectric_dependent_pbe0_with_vibrations": 8.118}, "cations": {"Ga": {"anions_around": 4.125, "median_bond_angstrom": 1.822}, "Si": {"anions_around": 4.0, "median_bond_angstrom": 1.623}}, "largest_force_left_ev_angstrom": 0.057, "structure_from_learned_potential": {"lattice_angstrom": [[11.957, 0.0, 0.0], [0.0, 11.957, 0.0], [0.0, 0.0, 11.957]], "sites_fractional": [["O", 0.7076, 0.1123, 0.677], ["Si", 0.8307, 0.3018, 0.822], ["O", 0.3574, 0.0051, 0.5994], ["Si", 0.0558, 0.2303, 0.8915], ["Si", 0.2675, 0.8007, 0.2477], ["O", 0.3089, 0.4569, 0.008], ["O", 0.566, 0.5891, 0.6558], ["Si", 0.5076, 0.3291, 0.3484], ["Ga", 0.339, 0.8715, 0.9712], ["O", 0.1336, 0.3368, 0.9288], ["O", 0.9318, 0.0882, 0.6223], ["O", 0.9393, 0.6161, 0.0998], ["O", 0.2295, 0.5957, 0.3979], ["O", 0.3196, 0.7078, 0.9603], ["Si", 0.2627, 0.3361, 0.9639], ["O", 0.8349, 0.5208, 0.2754], ["O", 0.8043, 0.8862, 0.7951], ["Si", 0.7122, 0.1969, 0.3702], ["O", 0.1064, 0.1267, 0.9606], ["O", 0.2279, 0.9493, 0.9066], ["O", 0.245, 0.4729, 0.2083], ["Si", 0.274, 0.2919, 0.4031], ["O", 0.6886, 0.7617, 0.5715], ["Si", 0.5691, 0.5864, 0.1476], ["O", 0.1518, 0.0997, 0.1911], ["O", 0.8334, 0.4366, 0.8166], ["Si", 0.6834, 0.6292, 0.5989], ["Ga", 0.3548, 0.8629, 0.6418], ["O", 0.0684, 0.2177, 0.7585], ["Si", 0.173, 0.5021, 0.3193], ["O", 0.363, 0.7822, 0.3456], ["Ga", 0.732, 0.4227, 0.237], ["Si", 0.3973, 0.7261, 0.4607], ["O", 0.7685, 0.6499, 0.9571], ["O", 0.2005, 0.4681, 0.6156], ["Si", 0.6478, 0.1404, 0.7974], ["O", 0.2858, 0.2592, 0.077], ["O", 0.3954, 0.3541, 0.4211], ["O", 0.4757, 0.8146, 0.5402], ["O", 0.1702, 0.8765, 0.2948], ["Si", 0.2846, 0.119, 0.5977], ["O", 0.7068, 0.0773, 0.3084], ["Si", 0.8166, 0.1629, 0.6136], ["O", 0.6488, 0.4804, 0.1251], ["Si", 0.2674, 0.1598, 0.1771], ["O", 0.3432, 0.2191, 0.6702], ["Si", 0.8711, 0.7082, 0.0261], ["Si", 0.9361, 0.599, 0.2374], ["O", 0.0006, 0.8101, 0.7286], ["O", 0.3792, 0.5861, 0.7778], ["O", 0.8249, 0.8034, 0.1106], ["O", 0.5819, 0.2305, 0.4014], ["Si", 0.5858, 0.5741, 0.3871], ["Si", 0.4432, 0.9659, 0.1465], ["O", 0.3439, 0.8676, 0.152], ["O", 0.9251, 0.259, 0.9103], ["O", 0.0569, 0.253, 0.5469], ["O", 0.7157, 0.2404, 0.8603], ["O", 0.7614, 0.2851, 0.2821], ["Si", 0.9327, 0.8619, 0.8322], ["O", 0.4376, 0.5471, 0.1489], ["O", 0.1599, 0.076, 0.6319], ["O", 0.1727, 0.3852, 0.3986], ["O", 0.9434, 0.7711, 0.9318], ["O", 0.6203, 0.791, 0.8662], ["O", 0.6016, 0.915, 0.686], ["O", 0.0489, 0.5372, 0.2817], ["O", 0.5992, 0.6406, 0.2706], ["O", 0.2276, 0.6926, 0.1787], ["Si", 0.5033, 0.5317, 0.7618], ["Si", 0.0579, 0.6889, 0.7191], ["Si", 0.4245, 0.2754, 0.7628], ["O", 0.588, 0.4418, 0.3536], ["O", 0.4827, 0.3163, 0.2167], ["O", 0.7847, 0.5969, 0.6778], ["O", 0.5429, 0.9477, 0.2368], ["O", 0.3461, 0.2893, 0.8714], ["O", 0.302, 0.7272, 0.5603], ["Ga", 0.1981, 0.6027, 0.5461], ["Si", 0.6384, 0.6736, 0.9333], ["Si", 0.6511, 0.9562, 0.3218], ["Si", 0.8603, 0.836, 0.2392], ["O", 0.47, 0.6144, 0.4449], ["O", 0.9402, 0.4561, 0.6135], ["O", 0.0726, 0.6713, 0.5881], ["O", 0.0824, 0.9204, 0.0632], ["O", 0.3637, 0.8098, 0.7826], ["O", 0.7397, 0.8587, 0.299], ["O", 0.9204, 0.7238, 0.2899], ["O", 0.9367, 0.9448, 0.2532], ["O", 0.2818, 0.2494, 0.2766], ["O", 0.6875, 0.5778, 0.4742], ["O", 0.5796, 0.5682, 0.8686], ["Si", 0.8868, 0.5174, 0.7198], ["Ga", 0.0743, 0.3955, 0.5865], ["Ga", 0.0796, 0.9641, 0.2079], ["Si", 0.6042, 0.8648, 0.5611], ["O", 0.3785, 0.0825, 0.1712], ["O", 0.6478, 0.0222, 0.8648], ["O", 0.5218, 0.1845, 0.7826], ["O", 0.8481, 0.2692, 0.6913], ["O", 0.1796, 0.683, 0.7841], ["O", 0.5765, 0.6838, 0.0541], ["O", 0.483, 0.3983, 0.7407], ["Si", 0.1057, 0.9892, 0.9523], ["Ga", 0.3667, 0.3926, 0.1596], ["O", 0.4658, 0.9468, 0.0138], ["O", 0.9806, 0.5947, 0.7792], ["Ga", 0.3011, 0.5993, 0.0872], ["Si", 0.3073, 0.6907, 0.8222], ["Si", 0.0501, 0.1555, 0.6389], ["Si", 0.6703, 0.9021, 0.8054], ["O", 0.7834, 0.1899, 0.486], ["O", 0.2691, 0.1807, 0.4775], ["O", 0.0003, 0.9735, 0.8656], ["O", 0.6199, 0.9455, 0.4557]]}, "structure_after_r2scan": {"lattice_angstrom": [[11.974, 0.008, -0.448], [0.008, 11.915, 0.333], [-0.448, 0.333, 12.062]], "sites_fractional": [["O", 0.6955, 0.1213, 0.6825], ["Si", 0.8342, 0.2949, 0.8252], ["O", 0.3479, 0.002, 0.6242], ["Si", 0.0691, 0.2356, 0.8734], ["Si", 0.2648, 0.8058, 0.2302], ["O", 0.2987, 0.4731, 0.01], ["O", 0.564, 0.5865, 0.6647], ["Si", 0.5091, 0.3263, 0.3489], ["Ga", 0.3527, 0.8789, 0.9279], ["O", 0.1388, 0.3451, 0.9129], ["O", 0.9224, 0.0913, 0.6415], ["O", 0.9431, 0.618, 0.1118], ["O", 0.2434, 0.5811, 0.4186], ["O", 0.3304, 0.7125, 0.9518], ["Si", 0.2646, 0.3488, 0.9668], ["O", 0.8454, 0.5249, 0.2891], ["O", 0.804, 0.8807, 0.789], ["Si", 0.7133, 0.1938, 0.3706], ["O", 0.134, 0.1263, 0.9263], ["O", 0.2219, 0.9372, 0.8754], ["O", 0.2527, 0.484, 0.2199], ["Si", 0.2829, 0.2777, 0.4058], ["O", 0.6833, 0.7599, 0.5765], ["Si", 0.5688, 0.5986, 0.1533], ["O", 0.1399, 0.1186, 0.1713], ["O", 0.8423, 0.4297, 0.8282], ["Si", 0.6776, 0.6279, 0.6082], ["Ga", 0.3658, 0.853, 0.625], ["O", 0.067, 0.2461, 0.7375], ["Si", 0.1824, 0.495, 0.3262], ["O", 0.3456, 0.7606, 0.3391], ["Ga", 0.7367, 0.4317, 0.2511], ["Si", 0.3514, 0.6731, 0.4417], ["O", 0.7705, 0.6482, 0.9612], ["O", 0.1883, 0.453, 0.6215], ["Si", 0.6478, 0.1374, 0.8048], ["O", 0.2779, 0.2789, 0.0891], ["O", 0.4033, 0.343, 0.423], ["O", 0.4709, 0.8195, 0.5335], ["O", 0.1778, 0.8881, 0.2756], ["Si", 0.2782, 0.1166, 0.6206], ["O", 0.7168, 0.078, 0.3094], ["Si", 0.8058, 0.1657, 0.6234], ["O", 0.6464, 0.4917, 0.1382], ["Si", 0.2639, 0.163, 0.1747], ["O", 0.3312, 0.2137, 0.7004], ["Si", 0.874, 0.7096, 0.0286], ["Si", 0.9427, 0.6052, 0.2483], ["O", 0.9986, 0.8086, 0.7317], ["O", 0.3791, 0.5829, 0.7775], ["O", 0.8255, 0.8052, 0.1024], ["O", 0.5828, 0.2194, 0.3936], ["Si", 0.5795, 0.5694, 0.3939], ["Si", 0.4384, 0.9682, 0.1332], ["O", 0.3564, 0.8611, 0.1503], ["O", 0.9405, 0.2413, 0.9016], ["O", 0.0336, 0.2538, 0.5339], ["O", 0.7253, 0.2304, 0.8682], ["O", 0.7617, 0.2894, 0.2897], ["Si", 0.9339, 0.8595, 0.8301], ["O", 0.4359, 0.5634, 0.1462], ["O", 0.1501, 0.08, 0.6446], ["O", 0.1842, 0.3726, 0.393], ["O", 0.9476, 0.7694, 0.9359], ["O", 0.6187, 0.7871, 0.8568], ["O", 0.6056, 0.9203, 0.6731], ["O", 0.0602, 0.5468, 0.2996], ["O", 0.5947, 0.6437, 0.2793], ["O", 0.2151, 0.7019, 0.1604], ["Si", 0.5035, 0.5292, 0.7687], ["Si", 0.0557, 0.6889, 0.7206], ["Si", 0.422, 0.2752, 0.783], ["O", 0.59, 0.4385, 0.3605], ["O", 0.4761, 0.3249, 0.2177], ["O", 0.7837, 0.597, 0.6908], ["O", 0.5477, 0.9605, 0.2215], ["O", 0.357, 0.3002, 0.8927], ["O", 0.3019, 0.7084, 0.5606], ["Ga", 0.1868, 0.5946, 0.5679], ["Si", 0.639, 0.6728, 0.9363], ["Si", 0.6566, 0.9573, 0.3125], ["Si", 0.8634, 0.8426, 0.2288], ["O", 0.4619, 0.5959, 0.4442], ["O", 0.9348, 0.4592, 0.6276], ["O", 0.065, 0.6733, 0.5904], ["O", 0.1066, 0.9301, 0.0508], ["O", 0.3698, 0.8077, 0.7757], ["O", 0.7466, 0.8646, 0.2853], ["O", 0.9273, 0.7312, 0.2902], ["O", 0.9402, 0.9518, 0.2282], ["O", 0.2929, 0.2169, 0.2924], ["O", 0.6795, 0.5732, 0.4889], ["O", 0.5781, 0.5647, 0.8796], ["Si", 0.8883, 0.516, 0.7317], ["Ga", 0.0579, 0.3809, 0.6079], ["Ga", 0.08, 0.9772, 0.1869], ["Si", 0.5975, 0.8637, 0.5528], ["O", 0.3651, 0.0802, 0.1498], ["O", 0.652, 0.0111, 0.8623], ["O", 0.5218, 0.1843, 0.8032], ["O", 0.8364, 0.2749, 0.6933], ["O", 0.1843, 0.6789, 0.7791], ["O", 0.5827, 0.6923, 0.053], ["O", 0.4807, 0.3964, 0.75], ["Si", 0.1164, 0.9889, 0.9316], ["Ga", 0.3658, 0.4128, 0.1587], ["O", 0.4598, 0.956, 0.0021], ["O", 0.9874, 0.5922, 0.7868], ["Ga", 0.2989, 0.6204, 0.0787], ["Si", 0.3136, 0.6883, 0.8181], ["Si", 0.0401, 0.1585, 0.6334], ["Si", 0.6715, 0.8985, 0.7958], ["O", 0.7791, 0.1871, 0.4927], ["O", 0.2689, 0.1815, 0.4995], ["O", 0.9976, 0.975, 0.8574], ["O", 0.6241, 0.9358, 0.4412]]}, "run_times": ["r²SCAN and HSE06 on the channel's crystal in our DFT code (8 atoms): 15 s on 16 vCPUs (AMD EPYC).", "melt, quench and vibrations of the glass with PET-MAD, 6 runs (116 atoms): 928 to 2,333 s each on 4 vCPUs (AMD EPYC, Intel Xeon).", "r²SCAN relaxation of the glass in our DFT code, 6 runs (116 atoms): 116 to 770 s each on 16 vCPUs (AMD EPYC, Intel Xeon).", "levels of the glass in our DFT code, once with HSE06 and twice with dielectric-dependent PBE0, 6 runs (116 atoms): 387 to 1,150 s each on 16 vCPUs (AMD EPYC, Intel Xeon).", "melt and quench of the insulator on the channel with PET-MAD, 10 runs (245 atoms): 624 to 1,297 s each on 16 vCPUs (AMD EPYC, Intel Xeon).", "r²SCAN relaxation of the stack in our DFT code, 10 runs (245 atoms): 139 to 278 s each on 16 vCPUs (AMD EPYC)."]}